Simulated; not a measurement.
{"step": "Al(C2H5)3F* → Al(C2H5)2F* + C2H5*", "face": "Al₃Ta(110)", "about": "Part of a network of reactions for the thermal atomic layer deposition of Al3Ta on itself. The slab was cut from the crystal at rev-vdW-DF2's lattice (a = 3.846, c = 8.550 Å), and is 8.1 Å thick, with its lowest 57% of atoms held and Al outermost. In rev-vdW-DF2 it had the lowest surface energy of 23 endings of 9 low-index faces that aren't polar, each in its smallest cell, at chemical potentials midway between those of the film's equilibria with its two neighbouring solids. In rev-vdW-DF2's tests of this slab with Cl, CO and an adatom, a finer k-mesh than the energies' moved an energy of adsorption by up to 0.01 eV (0.7%), a wider cell (where the site was the same) by 0.01 eV (0.6%), and more held layers by 0.04 eV (2.3%), where the percentages are of those energies' mean size.", "method": "Plane-wave PAW DFT in our DFT code. rev-vdW-DF2 made the structures and vibrations, from starts that learned potentials proposed, and r²SCAN+rVV10, optB88-vdW and RPBE are single points on those structures. optB88-vdW is close kin to rev-vdW-DF2, so their agreement shows little, and RPBE has no dispersion, so it binds large fragments too weakly. A star marks what is adsorbed. Each fragment is alone in its cell on a clean face, where a film that grows is crowded and rough. Energies are electronic, with no zero-point energy unless they say so. The slab is Al66Ta18, with its lowest 48 atoms held, in a cell of 1.40 nm² by 27.5 Å, with a dipole correction. Its k-mesh is 2×2 shifted for structures and 3×3 for energies, which are extrapolated from a Gaussian smearing of 0.2 eV. Each energy had a search for lower electronic states. rev-vdW-DF2's also tested for a magnet, and the other methods have spin only where it found one. Wavenumbers are with the slab held still, so by the reduced mass the stretch of a bond to one of its atoms is too low, by up to about half where that atom is much the lighter. Reactants and products are each at their lowest found, and apart, from runs that aren't among those timed here. Atoms count as bonded within 1.22 times the sum of their covalent radii plus 0.1 Å, and hollows of different stacking aren't told apart.", "search": "The learned potential PET-MAD began 18 scans and 40 guesses with the bonds half made, and refined the lowest, which it also tried at 24 other places. Another learned potential climbed from 32 copies of the lowest tops. DFT tried 3 of the lowest paths, and a lower one may exist. Moves between sites and conformers are taken to be faster than the step. One calculator jumped between all these structures, which is the likely cause of any warning on its trajectory's energy.", "known_errors": ["Against 15 barriers of small molecules on Ru, Rh, Ir and NiAl, derived from measurements (three are those of functionals that match molecular beams, one of them RPBE), the mean absolute error was 0.41 eV (46% of the mean size) in rev-vdW-DF2, 0.50 (55%) in r²SCAN+rVV10, 0.35 (39%) in optB88-vdW and 0.16 (18%) in RPBE. On average rev-vdW-DF2 put the 7 from the gas 0.56 eV (77%) too low, the 5 splittings on the surface 0.29 eV (31%) too low and the 3 recombinations 0.28 eV (22%) too high. In rev-vdW-DF2, 29 differences between them of over 0.2 eV (0.87 on average) were 58% off, and 86% had the right sign. So rev-vdW-DF2 missed our pass mark (0.2 eV and 25%, with differences under 50% off and 85% right in sign). RPBE met it. Trends between faces are barely tested. No measured case had a halogen, a precursor or a large ligand, or was on Mo or a silicide.", "In all 26 whole reactions that were checked against tabulated enthalpies (of metal halides, carbonyls and RuO₄), all four methods put the way from the gaseous precursor to the film too far uphill, by a mean 1.6 to 1.9 eV a molecule (47% to 57% of the mean size). Their spread doesn't show this error, and how it's shared among the steps is unknown.", "A random 162 steps were searched again on PET-MAD alone, about three times as hard and from another seed. In rev-vdW-DF2 its top was over 0.1 eV lower (about 14% of a typical barrier) in 24, and that much higher in 11. Only 10 of the lower ones were converged saddles that lead to the products, and those were at most 0.5 eV lower.", "As a test of the program alone, VASP made r²SCAN+rVV10 single points on the same structures for 1099 steps of smaller fragments without spin. Its barriers differed from our DFT code's by a mean 0.004 eV (0.6% of their mean size), and by at most 0.03."], "outcome": "The top is a saddle that was converged on DFT's forces, with a negative curvature along its mode. DFT relaxations from its two sides gave the structures before and after it. Those could stop at 0.05 eV/Å, so either may be a shelf and no true minimum.", "top_above_the_reactants_eV": {"r²SCAN+rVV10": 0.6, "optB88-vdW": 0.54, "RPBE": 0.5}, "reaction_energy_eV": {"rev-vdW-DF2": -0.45, "optB88-vdW": -0.31, "RPBE": -0.26, "signs": "agree"}, "rates": {"about": "By transition-state theory, at kT/h over the highest in free energy of the top and the two sides, with no tunnelling, diffusion or count of equivalent paths. Where two fragments meet, a constant is per site, and is to be multiplied by both coverages. The adsorbate's atoms vibrate harmonically on a rigid slab, with imaginary modes and those under 50 cm⁻¹ raised to that, which understates the entropy of what is loosely bound.", "°C": [200, 300, 400], "forward": {"rev-vdW-DF2_zero_point_change_to_the_top_eV": 0.01, "rev-vdW-DF2_prefactor_over_the_top_at_300_°C_per_s": "1.3e+13", "log10_rate_constant_per_s": {"rev-vdW-DF2": [7.3, 8.4, 9.1], "r²SCAN+rVV10": [6.6, 7.7, 8.6], "optB88-vdW": [7.2, 8.3, 9.0], "RPBE": [7.6, 8.6, 9.3], "range": [1.0, 0.9, 0.7], "range_without_RPBE": [0.7, 0.7, 0.5]}}, "backward": {"rev-vdW-DF2_zero_point_change_to_the_top_eV": 0.01, "rev-vdW-DF2_prefactor_over_the_top_at_300_°C_per_s": "3.8e+13", "log10_rate_constant_per_s": {"rev-vdW-DF2": [3.0, 4.9, 6.2], "r²SCAN+rVV10": [1.4, 3.6, 5.1], "optB88-vdW": [4.4, 6.0, 7.2], "RPBE": [5.4, 6.8, 7.8], "range": [4.0, 3.2, 2.7], "range_without_RPBE": [3.0, 2.4, 2.1]}}}, "in_rev-vdW-DF2": {"apart": {"Al(C2H5)3F*": "F to 1 Al", "Al(C2H5)2F*": "Al to 2 Al and 1 Ta; C to 1 Al; F to 1 Al", "C2H5*": "C to 1 Al"}, "along_the_path": {"before": {"eV_against_the_top_on_the_structures_mesh": -0.43, "parting_Al1–C16_Å": 2.35, "bonded": "C to 1 Al; F to 1 Al"}, "top": {"eV_against_the_top_on_the_structures_mesh": 0.0, "parting_Al1–C16_Å": 3.79, "bonded": "C to 1 Al; F to 1 Al"}, "after": {"eV_against_the_top_on_the_structures_mesh": -0.93, "parting_Al1–C16_Å": 4.63, "bonded": "Al to 2 Al and 1 Ta; C to 1 Al (×2); F to 1 Al"}}, "at_the_top": {"bonds_to_the_slab_Å": {"C16–Al(s)": [2.04], "F23–Al(s)": [1.96]}, "own_bonds_Å": {"Al1–C2": 1.95, "C2–C5": 1.54, "Al1–C9": 1.95, "C9–C12": 1.54, "C16–C19": 1.53, "Al1–F23": 1.73}, "bader_charge_e": -0.9, "bader_charges_e": {"Al1": 2.27, "C2": -0.71, "C5": 0.03, "C9": -0.71, "C12": 0.03, "C16": -0.59, "C19": 0.01, "F23": -0.97}, "work_function_eV": {"clean": 4.01, "with_it": 3.36}, "largest_move_of_a_slab_atom_Å": 0.3, "wavenumbers_cm-1": "38i 33 39 44 47 53 60 73 86 101 115 125 140 183 196 214 231 234 263 303 416 512 537 589 608 647 672 889 895 907 921 932 945 984 990 1002 1118 1184 1187 1208 1214 1216 1345 1363 1368 1387 1391 1394 1435 1438 1440 1447 1450 1453 2881 2886 2901 2905 2917 2918 2927 2932 2934 2934 2952 2976 2978 2985 2990", "structure_Å": "Al1 0.00 0.00 3.62; C2 -0.45 -1.71 4.44; H3 -1.13 -1.48 5.28; H4 0.47 -2.09 4.93; C5 -1.06 -2.80 3.55; H6 -0.37 -3.09 2.74; H7 -1.30 -3.71 4.12; H8 -2.00 -2.46 3.07; C9 0.96 1.55 4.32; H10 0.51 1.81 5.29; H11 1.99 1.22 4.57; C12 1.00 2.78 3.39; H13 -0.01 3.13 3.14; H14 1.54 3.62 3.85; H15 1.50 2.54 2.44; C16 -3.54 0.45 2.33; H17 -2.95 1.34 2.63; H18 -3.01 -0.44 2.72; C19 -4.94 0.52 2.94; H20 -5.48 1.43 2.61; H21 -4.93 0.55 4.05; H22 -5.55 -0.35 2.65; F23 -0.59 0.26 2.01; Al(s) -3.43 0.36 0.30; Al(s) -0.66 0.36 0.06"}}, "run_times": ["a search for a fragment's poses with the learned potential PET-MAD (107 atoms): 547 s on 16 vCPUs (AMD EPYC).", "a search for a step's saddles with the learned potential PET-MAD, 2 runs (107 atoms): 975 to 1,291 s each on 16 vCPUs (AMD EPYC).", "rev-vdW-DF2 search for a saddle and its ends in our DFT code, with the learned potential PET-MAD choosing the steps, 2 runs (107 atoms): 132 to 1,208 s each on 16 vCPUs (AMD EPYC).", "rev-vdW-DF2 relaxation of a slab in our DFT code (84 atoms): 35 s on 16 vCPUs (AMD EPYC).", "rev-vdW-DF2 single point on a slab in our DFT code, with a search for lower electronic states, 3 runs (84 to 107 atoms): 17 to 267 s each on 16 vCPUs (AMD EPYC).", "r²SCAN+rVV10 single point on a slab in our DFT code, with a search for lower electronic states, 2 runs (84 to 107 atoms): 101 to 134 s each on 16 vCPUs (AMD EPYC).", "optB88-vdW single point on a slab in our DFT code, with a search for lower electronic states, 2 runs (84 to 107 atoms): 38 to 53 s each on 16 vCPUs (AMD EPYC).", "RPBE single point on a slab in our DFT code, with a search for lower electronic states, 2 runs (84 to 107 atoms): 40 to 43 s each on 16 vCPUs (AMD EPYC).", "searches for saddles and their ends with a learned potential, and not DFT (107 atoms): 35 s on one shared H100.", "rev-vdW-DF2 force constants of an adsorbate by finite differences in our DFT code, 4 runs (107 atoms): 506 to 643 s each on 16 vCPUs (AMD EPYC)."]}